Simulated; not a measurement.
{"material": "amorphous Bi₆₀Zr₄₀ oxide", "family": "optical oxide films and glasses", "design": {"base": "Bi", "second": "Zr", "second_percent": 40, "third": null, "third_percent": 0, "fourth": null, "fourth_percent": 0}, "nominal_atomic_percent": {"Bi": 22.22, "O": 62.96, "Zr": 14.81}, "method": "One cell of this glass, which learned potentials quenched from the melt and DFT then relaxed. One cell's values scatter about the glass's. Springs kept the hot anions from pairing. So fast a quench leaves more disorder than a real glass has, and the composition may really crystallise or unmix. VASP then calculated the cells in r²SCAN+rVV10 at one k-point, without spin. A cell counts as relaxed if no force is over 0.15 eV/Å. A learned potential proposes how the ions follow a strain or a field, and directions in which it slides are pinned. That can leave one cell's modulus a fifth too high. The moduli are Voigt's averages, an upper bound. Neighbours are counted within 1.32 times the cation's usual distance to its three nearest anions, and their means are over the cations. The mean bond length averages each kind of bond's median. The formation energy is from the elements' crystals and molecules, whose runs had their own cutoff and k-meshes, with no correction. The electrons' responses are plain r²SCAN's. ε∞ and the Born charges are from our DFT code, by perturbation theory on a 3×3×3 mesh, and the ions' part of κ from its r²SCAN+rVV10 forces at one k-point. For the charges and the ions' part, our DFT code first relaxed each cell's atoms and volume again, in r²SCAN+rVV10. ε∞, the other values and any relaxed structure shown are of the cells as VASP had relaxed them. The spectrum is VASP's, of independent electrons on a 2×2×2 mesh, with the empty bands raised by HSE06's shift. Tauc's line is fitted where α is 30,000 to 200,000 per cm, and no gap is given where it ends well below the cells' lowest transitions. The index is at 633 nm, from our DFT code's ε∞, with that spectrum's dispersion.", "check_against_measurements": {"summary": "Against measurements on dense films and bulk glasses of oxides and oxynitrides, this method's mean error, and its root-mean-square error in a change, were: density 1% low and 5% (45 cases); Young's modulus 18% low and 21% (29 cases); index 1% high and 3% (34 cases); dielectric constant κ 3% low and 37% (76 cases); Tauc gap 13% low and 23% (31 cases, and 1 with no value). Over amorphous materials of all sorts, they were 1% high and 2% for 50 bond lengths, and 1% high and 13% for 53 coordination numbers. No formation energy or thermal conductivity was compared. Those cases had ε∞, the Born charges and the forces from VASP, so the index and κ with our DFT code's haven't been compared with measurements.", "properties": {"density": {"bar": "met", "least_change_taken_as_resolved": "12%"}, "Young's modulus": {"bar": "missed, with an error in a change of 21% (23% among films), against a bar of 11% and 64% for predicting no change", "least_change_taken_as_resolved": "26%"}, "refractive index": {"bar": "missed, with an error in a change of 4.1% among films, against a bar of 3.5% and 19% for predicting no change", "least_change_taken_as_resolved": "7%"}, "dielectric constant κ": {"bar": "missed, with an error in a change of 37% (45% among films), against a bar of 15% and 90% for predicting no change", "least_change_taken_as_resolved": "57%"}, "Tauc gap": {"bar": "missed, with an error in a change of 23%, against a bar of 9% and 39% for predicting no change", "least_change_taken_as_resolved": "26%"}, "mean bond length": {"bar": "missed, with an error in a change of 2.7% among films, against a bar of 2% and 22% for predicting no change", "least_change_taken_as_resolved": "4%"}, "mean coordination number": {"bar": "missed, with an error in a change of 13% (15% among films), against a bar of 10% and 69% for predicting no change", "least_change_taken_as_resolved": "17%"}}}, "known_limit": "In the comparison with measurements, five of nine films with much La or Zr had a calculated κ of 1.6 to 1.8 times the measured one, though two of LaLuO₃ had a third too little. So a rise in κ that comes from adding either may not be real.", "atoms_in_the_cell": {"Bi": 22, "O": 63, "Zr": 15}, "density_g_per_cm3": 7.332, "youngs_modulus_gpa": 69.218, "mean_coordination": 5.568, "mean_bond_length_angstrom": 2.203, "formation_energy_ev_per_atom": -2.34, "static_dielectric_constant": 29.029, "refractive_index": 2.316, "tauc_gap_ev": 3.507, "bulk_modulus_gpa": 55.853, "shear_modulus_gpa": 26.757, "electronic_dielectric_constant": 5.046, "hse06_gap_between_levels_at_gamma_ev": 3.744, "failures": [], "structure_from_the_learned_potential": {"cubic_cell_side_angstrom": 11.834, "positions_angstrom": {"Bi": [[10.827, 10.889, 1.926], [5.475, 6.603, 4.067], [2.431, 5.729, 1.521], [0.262, 2.861, 1.317], [11.479, 5.388, 4.155], [4.98, 8.505, 1.211], [2.112, 9.713, 7.397], [2.212, 0.46, 2.887], [3.426, 3.92, 5.663], [4.737, 0.313, 7.375], [1.291, 9.074, 11.422], [4.641, 3.289, 2.111], [3.807, 6.726, 10.036], [8.165, 6.031, 10.161], [7.577, 10.493, 3.912], [8.499, 10.357, 8.129], [11.672, 1.26, 9.848], [6.641, 2.252, 4.724], [7.762, 2.595, 10.066], [3.949, 3.274, 9.709], [10.071, 3.577, 7.307], [0.65, 6.439, 7.199]], "O": [[6.189, 11.389, 2.523], [3.709, 8.025, 3.835], [8.992, 1.808, 2.925], [0.462, 3.019, 10.791], [8.378, 9.363, 2.171], [10.032, 11.546, 4.858], [10.524, 6.843, 2.43], [5.569, 11.445, 5.506], [2.92, 11.223, 6.177], [0.295, 5.025, 0.802], [5.978, 2.715, 8.862], [6.098, 9.016, 4.294], [6.431, 9.563, 11.772], [1.178, 5.04, 5.774], [2.79, 10.37, 3.512], [1.835, 8.371, 1.446], [0.92, 11.615, 1.338], [1.023, 8.609, 5.481], [11.412, 3.353, 3.421], [10.0, 2.107, 8.866], [8.914, 2.654, 5.604], [6.253, 10.876, 8.501], [9.45, 8.596, 4.524], [2.613, 4.861, 10.563], [8.5, 11.329, 0.043], [5.52, 8.251, 9.336], [3.517, 9.184, 11.074], [8.634, 9.083, 9.762], [0.21, 4.831, 8.481], [1.254, 1.377, 8.397], [8.715, 7.246, 0.415], [8.076, 4.282, 8.665], [7.395, 6.509, 7.473], [10.081, 9.049, 7.018], [6.441, 7.206, 2.286], [2.338, 3.573, 1.89], [0.653, 0.764, 4.246], [6.684, 3.567, 3.086], [4.224, 5.229, 2.855], [10.513, 6.304, 6.462], [4.894, 6.288, 7.076], [11.785, 9.648, 3.35], [5.896, 3.765, 5.988], [1.375, 6.376, 3.331], [11.432, 2.232, 6.206], [4.426, 2.403, 3.964], [6.991, 2.003, 0.612], [7.929, 6.576, 4.611], [0.343, 10.953, 6.788], [4.566, 6.734, 0.149], [5.18, 0.058, 11.188], [10.049, 3.485, 0.81], [7.502, 9.047, 6.793], [10.723, 9.529, 0.329], [3.833, 4.018, 7.79], [3.566, 10.855, 8.75], [1.156, 7.096, 10.63], [7.827, 4.317, 11.405], [10.292, 5.682, 10.59], [2.85, 2.007, 6.102], [8.587, 5.212, 2.176], [5.266, 5.088, 9.728], [4.184, 8.944, 6.556]], "Zr": [[1.18, 0.991, 6.399], [6.067, 4.737, 7.76], [8.848, 7.476, 6.198], [10.344, 1.715, 4.458], [5.0, 10.217, 10.103], [11.028, 9.837, 5.369], [8.672, 9.29, 11.763], [5.817, 8.005, 7.434], [4.356, 9.94, 4.824], [8.224, 3.239, 1.7], [1.693, 8.464, 3.471], [6.68, 0.002, 0.649], [10.072, 5.626, 0.858], [8.561, 7.361, 2.837], [0.534, 5.109, 10.42]]}}, "structure_relaxed_by_dft": {"cubic_cell_side_angstrom": 11.646, "positions_angstrom": {"Bi": [[10.593, 10.714, 1.901], [5.496, 6.356, 3.942], [2.409, 5.593, 1.353], [0.17, 2.707, 1.208], [11.267, 5.318, 4.036], [4.763, 8.413, 1.225], [2.298, 9.656, 7.255], [2.215, 0.495, 2.699], [3.464, 3.907, 5.423], [4.808, 0.55, 7.193], [1.25, 9.04, 11.174], [4.449, 3.035, 2.065], [3.763, 6.72, 9.806], [7.738, 5.993, 9.904], [7.694, 10.125, 4.214], [8.515, 10.374, 8.102], [11.321, 1.094, 9.776], [6.785, 2.096, 4.738], [7.193, 2.51, 10.017], [3.076, 3.067, 9.05], [9.85, 3.543, 7.4], [0.964, 6.163, 7.019]], "O": [[5.764, 10.721, 2.764], [3.836, 7.934, 3.555], [8.651, 1.751, 3.08], [0.424, 2.886, 10.583], [8.366, 9.282, 2.194], [9.885, 11.343, 4.832], [10.365, 6.656, 2.294], [5.752, 11.226, 5.495], [3.016, 11.264, 5.978], [0.178, 4.871, 0.728], [5.314, 2.881, 8.962], [6.127, 8.585, 4.709], [6.372, 9.393, 11.568], [1.269, 4.738, 5.532], [2.779, 10.237, 3.407], [1.909, 8.263, 1.336], [0.884, 11.369, 1.157], [1.158, 8.445, 5.413], [11.107, 3.276, 3.32], [9.649, 1.945, 8.816], [8.734, 2.649, 5.623], [6.453, 11.067, 8.57], [9.323, 8.513, 4.5], [2.606, 4.756, 10.388], [8.357, 11.174, 0.194], [5.376, 8.359, 8.843], [3.489, 9.045, 10.717], [8.534, 8.931, 9.589], [0.422, 4.538, 8.296], [1.129, 1.262, 8.336], [8.538, 7.117, 0.4], [7.719, 4.091, 8.52], [7.419, 6.504, 7.44], [10.186, 8.811, 6.961], [6.392, 7.27, 2.221], [2.222, 3.387, 1.685], [0.715, 0.868, 4.183], [6.396, 3.503, 3.187], [4.083, 5.038, 2.695], [10.551, 6.102, 6.382], [5.082, 6.251, 6.419], [11.644, 9.466, 3.293], [5.715, 3.395, 6.085], [1.396, 6.288, 3.247], [11.215, 2.227, 6.18], [3.9, 2.168, 3.919], [6.693, 1.82, 0.847], [7.984, 6.383, 4.597], [0.465, 10.857, 6.64], [4.389, 6.594, 0.18], [5.027, 11.636, 11.299], [9.72, 3.291, 0.775], [7.624, 9.086, 6.69], [10.595, 9.346, 0.295], [3.604, 4.61, 7.686], [3.68, 10.936, 8.558], [1.078, 7.026, 10.353], [7.478, 4.216, 11.301], [10.087, 5.456, 10.316], [2.908, 2.236, 6.617], [8.329, 5.109, 2.161], [5.58, 5.604, 9.467], [4.082, 8.907, 6.273]], "Zr": [[1.254, 1.066, 6.307], [5.838, 4.739, 7.635], [8.897, 7.303, 6.217], [10.233, 1.703, 4.437], [5.043, 10.151, 9.908], [11.025, 9.663, 5.343], [8.54, 9.122, 11.569], [5.833, 8.035, 6.954], [4.493, 9.944, 4.511], [7.939, 3.16, 1.745], [1.748, 8.315, 3.379], [6.501, 11.429, 0.94], [9.778, 5.423, 0.73], [8.457, 7.228, 2.776], [0.457, 5.081, 10.234]]}}, "run_times": ["r²SCAN response to a field in our DFT code, 8 runs (97 to 100 atoms): 30 to 39 s each on one H100.", "r²SCAN+rVV10 relaxation in our DFT code, 4 runs (97 to 100 atoms): 61 to 205 s each on 8 vCPUs (AMD EPYC, Intel Xeon).", "r²SCAN+rVV10 force constants in our DFT code, along moves proposed by the learned potential PET-MAD-S 1.6, 4 runs (97 to 100 atoms): 133 to 470 s each on 8 vCPUs (AMD EPYC, Intel Xeon)."]}